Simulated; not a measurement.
{"material": "amorphous SiO₂/largely crystalline HfO₂ with an oxide layer of 75% P and 25% Ta", "family": "dipole layers between amorphous silica and largely crystalline hafnia", "design": {"dopant": "Ta", "codopant": "P", "share": 75}, "added_cations_1e14_per_cm2": {"P": 5.44, "Ta": 1.81}, "method": "Learned potentials made this structure. NEP89 quenched the two films, and PET-MAD relaxed them, and then, with every mass set to 25 u, melted the middle of the stack at 5000 K, held it at 3200 K for 4.5 ps, cooled it to 1400 K in 9 ps and then to 100 K, and relaxed it. r²SCAN at 500 eV (PAW, Γ point, dipole correction) then relaxed it for up to 12 steps, towards 0.12 eV/Å. Atoms tagged 0 stayed where the potentials put them, and those tagged 2 moved as one body. The undoped stacks' and crystalline oxides' values were calculated beforehand in the DFT code, with the same PAW files. A threshold shift is the vacuum step of a blank, which is the same stack with a layer of HfO₂, less this stack's. In trials with P alone, no chain of bonds joined the silica to the hafnia in 3 of 16 cells. The shift of such a cell is that of two separate faces with the oxide between them, and not of a bonded gate stack.", "check_against_measurements": "This method missed its check: for six elements, differences between mean shifts were 0.32 V off, where 0.25 was allowed and predicting no change gives 0.44. That supports a large change's direction, and not its size. The other quantities are unchecked.", "limits": "There is no silicon channel, gate metal or fixed charge, and the layer was put at the interface by hand. The potentials have no explicit long-range electrostatics. PET-MAD's energies favour large dipoles more than r²SCAN's do, so it probably exaggerates differences between layers. The slab's free faces can set its gap. The melt's height is fixed by an assumed volume for each oxide, which the added thickness mostly repeats.", "note": "This is one small glass. Its step scatters from glass to glass by 0.6 to 1.2 V, depending on the layer, so only the mean of many is a prediction. A state's shares are as the DFT code divides it among the atoms, and another division would give other shares.", "zero_of_the_shifts": "The blank only adds HfO₂ to HfO₂, which should shift nothing, yet its vacuum step lies 0.26 ± 0.05 V from that of the stack with no layer, for an unknown cause. So the zero of these shifts is unsure by about that much, and those from the blank were mostly more negative than the measured ones.", "r2SCAN": {"vacuum_step_hafnia_less_silica_eV": -1.397, "slab_gap_eV": 4.082, "highest_filled_state_shares": {"Si": 0.0, "O": 0.95, "Hf": 0.05, "P": 0.0, "Ta": 0.0}, "lowest_empty_state_shares": {"Si": 0.0, "O": 0.34, "Hf": 0.13, "P": 0.02, "Ta": 0.5}, "threshold_shift_V": 0.001, "largest_force_left_eV_per_angstrom": 0.076, "dopants": {"P": {"effective_coordination_number": 3.93, "oxygen_bond_angstrom": 1.535, "share_of_its_oxygens_on_Si": 0.04, "share_of_its_oxygens_on_Hf": 0.61}, "Ta": {"effective_coordination_number": 5.08, "oxygen_bond_angstrom": 1.953, "share_of_its_oxygens_on_Si": 0.08, "share_of_its_oxygens_on_Hf": 0.42}}, "Si_O_Si_bridges": 47, "oxygens_on_one_Si": 2, "O_O_bonds": 0}, "structure_from_the_learned_potentials": {"cell_angstrom": [10.5, 10.5, 30.0], "elements": "Si O O Si O O O O O O O O O O Si O O O O Si O Si O Si O O O Si O O Si O Si Si O O O O O Si O O Si Si Si Si Si O O O O O O Si Si O O O Si Si Si Si O O O O O O Si Si O O O O Hf O O Hf Hf O O Hf O O O O O Hf Hf O O Hf Hf O O Hf O O O O O Hf O O O Hf Hf Hf O O Hf O O O Hf O O O O O O O O Hf O Hf Hf Hf Hf O O O O O O O O Hf Hf Hf Hf O O O O O O O O O O O P O O O O P O P Ta O O O O O P Ta O O P P", "tags": "1001111100110100100000001010110110011001000101000001100100111100111110012212212222211111122211212111212122211212122211221122112121112212122211111111111111111111111111111111", "positions_angstrom": [[5.418, 5.12, 9.781], [6.033, 1.217, 6.208], [3.886, 8.082, 8.524], [2.949, 3.346, 10.846], [1.401, 0.961, 12.019], [0.494, 6.409, 11.766], [10.349, 0.243, 9.8], [6.783, 4.41, 10.325], [4.447, 2.524, 7.935], [1.002, 2.716, 5.171], [3.511, 2.59, 12.145], [7.728, 2.121, 11.197], [8.086, 0.843, 7.894], [1.489, 7.789, 9.651], [3.244, 1.565, 8.464], [6.092, 9.52, 7.74], [1.562, 4.066, 11.265], [9.304, 9.105, 7.943], [6.905, 5.936, 5.937], [1.547, 9.244, 5.775], [5.449, 5.414, 8.187], [9.769, 4.477, 8.404], [0.288, 3.91, 7.304], [2.596, 6.413, 5.898], [6.56, 0.068, 12.314], [10.462, 9.365, 5.496], [7.916, 10.132, 10.142], [6.982, 0.121, 6.91], [3.348, 6.002, 14.865], [4.07, 4.304, 10.203], [2.14, 1.703, 5.786], [9.303, 4.283, 11.509], [4.507, 6.985, 11.909], [4.805, 9.402, 8.711], [7.857, 9.764, 5.842], [8.894, 3.333, 9.147], [2.933, 7.326, 11.773], [8.753, 5.523, 7.714], [1.642, 5.239, 5.3], [2.864, 1.213, 12.702], [5.622, 3.816, 6.035], [9.032, 7.354, 5.879], [8.516, 5.862, 6.15], [7.882, 0.529, 11.507], [4.952, 2.414, 6.384], [0.222, 0.01, 11.423], [9.152, 8.893, 6.308], [4.192, 6.049, 5.878], [2.104, 0.169, 5.234], [2.278, 7.878, 5.193], [9.487, 4.816, 5.289], [2.673, 2.104, 9.839], [0.755, 9.014, 11.756], [5.515, 5.344, 6.551], [2.284, 7.912, 8.275], [5.17, 9.592, 10.27], [2.138, 6.531, 7.453], [2.01, 1.713, 7.422], [8.975, 10.367, 8.93], [1.422, 7.637, 11.257], [0.226, 4.976, 11.073], [8.144, 3.549, 10.581], [3.814, 0.082, 8.302], [1.738, 9.137, 7.378], [0.127, 5.276, 9.492], [9.328, 0.304, 12.223], [5.242, 6.544, 10.545], [3.877, 10.497, 12.394], [5.224, 9.762, 11.881], [0.465, 4.179, 5.714], [3.65, 2.209, 5.436], [5.219, 8.279, 12.533], [7.226, 10.043, 24.762], [1.979, 3.032, 24.78], [7.0, 8.303, 20.623], [1.979, 10.037, 24.768], [4.422, 6.529, 24.829], [2.148, 8.397, 20.684], [5.851, 3.032, 23.288], [9.666, 3.036, 24.826], [7.226, 3.04, 24.756], [0.606, 10.038, 23.296], [9.668, 6.539, 24.82], [9.877, 3.015, 17.511], [1.097, 8.84, 18.908], [9.093, 1.27, 20.399], [4.639, 2.342, 16.786], [7.072, 1.201, 20.493], [6.852, 4.69, 20.347], [1.978, 6.539, 24.778], [4.422, 3.027, 24.824], [0.608, 3.038, 23.305], [2.211, 4.986, 20.714], [0.914, 1.143, 19.261], [9.991, 4.787, 23.01], [7.711, 10.252, 17.107], [2.015, 8.285, 22.816], [10.012, 6.874, 17.906], [8.045, 7.69, 13.477], [3.016, 10.172, 20.267], [7.263, 8.286, 22.811], [9.745, 6.222, 19.702], [9.989, 8.288, 23.004], [3.152, 6.686, 20.38], [2.018, 4.79, 22.823], [8.521, 8.287, 24.393], [3.27, 1.28, 24.401], [9.868, 9.955, 19.657], [6.256, 6.461, 21.154], [7.264, 4.795, 22.807], [2.414, 1.636, 20.757], [4.422, 10.03, 24.826], [7.756, 10.012, 19.214], [9.668, 10.037, 24.819], [8.518, 1.287, 24.39], [7.262, 1.288, 22.804], [2.026, 1.621, 16.842], [0.686, 6.627, 21.135], [9.99, 1.29, 23.006], [4.735, 1.28, 23.005], [7.837, 7.289, 16.023], [8.983, 8.077, 20.286], [4.74, 4.783, 23.014], [3.27, 8.279, 24.402], [6.241, 2.934, 21.136], [6.798, 5.923, 16.899], [8.518, 4.787, 24.393], [2.308, 0.007, 18.091], [5.852, 10.033, 23.294], [3.34, 3.368, 20.852], [7.761, 4.14, 16.598], [5.97, 9.31, 17.032], [2.014, 1.292, 22.816], [4.738, 8.281, 23.011], [0.741, 4.721, 19.324], [7.228, 6.538, 24.772], [0.817, 2.938, 21.203], [0.609, 6.538, 23.301], [5.857, 6.533, 23.299], [3.274, 4.78, 24.406], [10.056, 2.97, 19.604], [7.489, 5.959, 18.814], [0.576, 9.787, 21.246], [3.087, 4.539, 16.918], [2.752, 1.472, 14.3], [7.91, 1.677, 16.666], [5.836, 5.526, 15.112], [1.491, 6.53, 16.307], [4.281, 3.714, 14.438], [3.554, 1.782, 18.897], [7.998, 9.602, 15.224], [8.886, 4.526, 20.485], [4.879, 2.398, 18.333], [1.613, 4.157, 15.135], [7.908, 2.967, 18.859], [1.611, 9.505, 16.476], [4.716, 5.658, 12.877], [8.353, 2.971, 17.356], [6.173, 10.06, 21.232], [5.053, 8.4, 17.861], [0.358, 8.181, 16.804], [5.93, 1.329, 18.719], [9.597, 9.612, 17.522], [5.317, 3.807, 18.752], [5.534, 8.301, 19.294], [3.688, 9.032, 17.837], [2.294, 5.337, 15.887], [2.963, 2.694, 15.734], [5.09, 6.987, 17.271], [9.954, 8.114, 15.144], [4.609, 5.173, 14.336], [8.391, 8.16, 14.808]]}, "structure_after_r2SCAN": {"cell_angstrom": [10.5, 10.5, 30.0], "elements": "Si O O Si O O O O O O O O O O Si O O O O Si O Si O Si O O O Si O O Si O Si Si O O O O O Si O O Si Si Si Si Si O O O O O O Si Si O O O Si Si Si Si O O O O O O Si Si O O O O Hf O O Hf Hf O O Hf O O O O O Hf Hf O O Hf Hf O O Hf O O O O O Hf O O O Hf Hf Hf O O Hf O O O Hf O O O O O O O O Hf O Hf Hf Hf Hf O O O O O O O O Hf Hf Hf Hf O O O O O O O O O O O P O O O O P O P Ta O O O O O P Ta O O P P", "tags": "1001111100110100100000001010110110011001000101000001100100111100111110012212212222211111122211212111212122211212122211221122112121112212122211111111111111111111111111111111", "positions_angstrom": [[5.399, 5.112, 9.786], [6.033, 1.217, 6.208], [3.886, 8.082, 8.524], [2.93, 3.338, 10.856], [1.373, 0.967, 12.046], [0.459, 6.416, 11.756], [10.33, 0.262, 9.813], [6.765, 4.394, 10.312], [4.447, 2.524, 7.935], [1.002, 2.716, 5.171], [3.464, 2.61, 12.184], [7.714, 2.108, 11.167], [8.086, 0.843, 7.894], [1.466, 7.796, 9.638], [3.244, 1.565, 8.464], [6.092, 9.52, 7.74], [1.539, 4.063, 11.261], [9.304, 9.105, 7.943], [6.905, 5.936, 5.937], [1.547, 9.244, 5.775], [5.449, 5.414, 8.187], [9.769, 4.477, 8.404], [0.288, 3.91, 7.304], [2.596, 6.413, 5.898], [6.544, 0.057, 12.307], [10.462, 9.365, 5.496], [7.907, 10.113, 10.134], [6.982, 0.121, 6.91], [3.137, 6.043, 14.938], [4.052, 4.291, 10.204], [2.14, 1.703, 5.786], [9.282, 4.278, 11.5], [4.456, 6.985, 11.933], [4.805, 9.402, 8.711], [7.857, 9.764, 5.842], [8.892, 3.329, 9.138], [2.894, 7.339, 11.753], [8.753, 5.523, 7.714], [1.642, 5.239, 5.3], [2.824, 1.233, 12.752], [5.622, 3.816, 6.035], [9.032, 7.354, 5.879], [8.516, 5.862, 6.15], [7.859, 0.521, 11.492], [4.952, 2.414, 6.384], [0.2, 0.02, 11.432], [9.152, 8.893, 6.308], [4.192, 6.049, 5.878], [2.104, 0.169, 5.234], [2.278, 7.878, 5.193], [9.487, 4.816, 5.289], [2.685, 2.085, 9.854], [0.726, 9.019, 11.749], [5.515, 5.344, 6.551], [2.284, 7.912, 8.275], [5.138, 9.602, 10.28], [2.138, 6.531, 7.453], [2.01, 1.713, 7.422], [8.97, 10.366, 8.929], [1.386, 7.644, 11.241], [0.205, 4.975, 11.071], [8.131, 3.542, 10.566], [3.814, 0.082, 8.302], [1.738, 9.137, 7.378], [0.122, 5.275, 9.492], [9.298, 0.298, 12.224], [5.223, 6.512, 10.598], [3.867, 10.539, 12.437], [5.186, 9.773, 11.891], [0.465, 4.179, 5.714], [3.65, 2.209, 5.436], [5.162, 8.29, 12.543], [6.812, 9.952, 24.918], [1.564, 2.941, 24.935], [6.616, 8.205, 20.765], [1.565, 9.946, 24.923], [4.008, 6.438, 24.984], [1.752, 8.34, 20.832], [5.437, 2.941, 23.444], [9.252, 2.945, 24.981], [6.812, 2.948, 24.911], [0.192, 9.946, 23.451], [9.254, 6.448, 24.975], [9.48, 2.92, 17.65], [0.746, 8.799, 19.038], [8.706, 1.188, 20.541], [4.338, 2.336, 16.949], [6.682, 1.106, 20.65], [6.461, 4.599, 20.493], [1.564, 6.448, 24.934], [4.008, 2.936, 24.979], [0.194, 2.947, 23.46], [1.793, 4.908, 20.874], [0.539, 1.083, 19.37], [9.577, 4.696, 23.166], [7.357, 10.17, 17.224], [1.6, 8.194, 22.972], [9.748, 6.792, 18.062], [7.751, 7.54, 13.702], [2.644, 10.111, 20.451], [6.849, 8.195, 22.966], [9.345, 6.14, 19.837], [9.575, 8.197, 23.16], [2.733, 6.611, 20.547], [1.604, 4.698, 22.978], [8.107, 8.196, 24.548], [2.856, 1.188, 24.557], [9.483, 9.878, 19.782], [5.865, 6.374, 21.3], [6.85, 4.704, 22.962], [2.003, 1.552, 20.921], [4.007, 9.938, 24.982], [7.375, 9.955, 19.332], [9.253, 9.946, 24.974], [8.103, 1.196, 24.546], [6.847, 1.197, 22.96], [1.755, 1.63, 16.89], [0.27, 6.536, 21.287], [9.576, 1.199, 23.162], [4.321, 1.189, 23.16], [7.532, 7.322, 16.282], [8.6, 8.009, 20.413], [4.326, 4.692, 23.169], [2.856, 8.188, 24.557], [5.869, 2.849, 21.299], [6.476, 5.911, 17.051], [8.104, 4.696, 24.549], [1.955, 0.016, 18.201], [5.438, 9.942, 23.449], [2.919, 3.286, 21.032], [7.383, 4.096, 16.759], [5.583, 9.295, 17.163], [1.6, 1.201, 22.972], [4.324, 8.19, 23.166], [0.337, 4.626, 19.478], [6.814, 6.447, 24.928], [0.401, 2.849, 21.358], [0.195, 6.447, 23.457], [5.443, 6.442, 23.454], [2.859, 4.689, 24.562], [9.654, 2.895, 19.75], [7.157, 5.922, 18.977], [0.179, 9.719, 21.388], [2.893, 4.572, 17.002], [2.66, 1.484, 14.354], [7.493, 1.611, 16.83], [5.618, 5.587, 15.213], [1.286, 6.552, 16.419], [4.08, 3.757, 14.536], [3.155, 1.757, 19.031], [7.686, 9.559, 15.332], [8.494, 4.446, 20.65], [4.5, 2.362, 18.506], [1.412, 4.194, 15.221], [7.514, 2.921, 19.003], [1.25, 9.519, 16.62], [4.559, 5.689, 12.96], [7.956, 2.908, 17.5], [5.803, 9.96, 21.385], [4.681, 8.364, 17.988], [0.071, 8.13, 16.98], [5.525, 1.286, 18.913], [9.231, 9.519, 17.664], [4.928, 3.763, 18.958], [5.175, 8.243, 19.416], [3.31, 8.984, 17.991], [2.099, 5.371, 15.977], [2.73, 2.706, 15.812], [4.744, 6.953, 17.391], [9.648, 8.06, 15.329], [4.405, 5.215, 14.417], [8.094, 8.102, 14.996]]}, "run_times": ["melt and quench of 2 cells with the learned potential PET-MAD, 64 runs (172 atoms): 2,113 to 5,304 s each on 4 vCPUs (AMD EPYC, Intel Xeon).", "r²SCAN relaxation, 128 runs (172 atoms): 117 to 1,075 s each on 16 vCPUs (AMD EPYC, Intel Xeon).", "HSE06 single point, 4 runs (172 atoms): 440 to 732 s each on 16 vCPUs (AMD EPYC, Intel Xeon)."]}